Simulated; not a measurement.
{"formula": "CsMgCrF6", "space_group": "P312", "property": "band gap", "method": {"name": "HSE06, without phonons or spin–orbit coupling", "program": "dft", "known_error": "In our tests on 44 magnetic insulators of 3d metals, HSE06 missed the measured gap, mostly an edge of absorption, by 0.7 eV on average, and was usually too wide."}, "notes": ["The least direct gap is taken within one spin.", "HSE06's band edges were sought on its k-mesh, at points where the ground state's bands lie at or near their edges, and where its own levels pointed to a narrower gap. So a place that symmetry doesn't fix is usually taken from those bands, and is only rough.", "Excitations within a partly filled d shell can absorb light far below this gap.", "Coordinates of k are in the reciprocal axes of the conventional cell.", "The remaining notes are on the crystal's structure and ground state.", "r²SCAN+U can choose the wrong magnetic order, or give one to a crystal that really has none."], "caution": "The crystal's structure or ground state is in some doubt; see the notes after the results.", "structure": {"cell": {"a": 5.239, "c": 6.565}, "sites": [["Cs", "1a", 0, 0, 0], ["Mg", "1d", "1/3", "2/3", 0.5], ["Cr", "1f", "2/3", "1/3", 0.5], ["F", "6l", 0.3834, 0.0108, 0.3374]], "relaxed_in": "r²SCAN+U (U = 1 eV on Cr)", "starting_structure": "a calculated one from the Alexandria database"}, "values": {"band_gap_eV": 5.92, "gap_type": "indirect", "valence_top_at": "M", "conduction_bottom_at": "near k = (0.35, 0.31, 0.04)", "least_direct_gap_eV": 5.95, "least_direct_gap_at": "near k = (0.38, 0.25, 0.14)", "sizes_of_the_largest_moments_within_atomic_spheres_μB": {"Cr": 2.44}}, "ground_state": {"method": "r²SCAN+U", "program": "dft", "energy_above_hull_meV_per_atom": 17, "band_gap_eV": 4.16, "magnetic_order": "ferromagnetic", "kind_of_order_is_decided_in_this_method": false}, "notes_on_the_results": {"notes": ["Both edges belong to the majority spin.", "The remaining notes are on the crystal's structure and ground state.", "The magnetic order is undecided, since the lowest states are too close to rank with confidence."]}, "run_times": {"this_property": ["HSE06 single point with band energies (9 atoms, 48 k-points, bands at 4 k-points, spin-polarised): 29 s on 16 vCPUs (AMD EPYC)."]}}